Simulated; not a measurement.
{"formula": "HfPt2Zn", "space_group": "Pmmn", "property": "orbital make-up of the electronic states", "method": {"name": "r²SCAN, with Löwdin's projections of the states", "program": "our DFT code", "known_error": "In our tests on 61 crystals, our DFT code and VASP agreed within 0.05 eV on a centre and 1 point on a share nine times in ten, but another choice of orbitals often changes a share by 10 to 60% of itself, and typically moves a centre by 0.1 eV, or by 0.3 for an early metal's d and 0.7 for a metal's p."}, "notes": ["Our DFT code projects the states on free atoms' orbitals, made orthogonal by Löwdin's method, and our own script averages over energy, so counts and shares are approximate.", "A shell's centre is the mean energy of the middle 80% of its filled states, over all its element's atoms, and its marks are the means around their 10% and 90% points. Its count includes its share of the bonds, so a formally empty shell has one too.", "In our tests against measurement (in arXiv:1505.05245 and arXiv:2007.11150), r²SCAN put the d states of Zn and Cd 1.6 to 3.2 eV too high.", "Energies are from the Fermi level, and states are counted down to −12 eV, or −17 for Hf 5d and Zn 3d. A shell may have gaps between its marks, so its centre is a mean and needn't be a level. Weight in a distant band can pull a mark far out, and the centre too.", "Densities of states are of both spins, and are converged to about 5%, except beside narrow peaks and in dips. Those at the Fermi level are averaged over about 0.1 eV, so beside a steep edge they take in its tail.", "The rest of the states lies in shells that aren't named, such as most elements' outer s, or in no orbital, as between the atoms. Most metals' empty p shells aren't projected on, so their neighbours' counts and shares take in part of that weight.", "These states are calculated without spin–orbit coupling, which would split Hf 5d and Pt 5d."], "structure": {"origin_choice": 2, "cell": {"a": 4.668, "b": 5.672, "c": 4.822}, "sites": [["Hf", "2a", 0.25, 0.25, 0.1706], ["Pt", "4e", 0.25, 0.5004, 0.6859], ["Zn", "2b", 0.25, 0.75, 0.2013]], "relaxed_in": "r²SCAN", "starting_structure": "a calculated one from the Open Quantum Materials Database"}, "values": {"filled_shells": {"Hf 5d": {"electrons_per_atom": 3.2, "centre_eV": -3.49, "lower_mark_eV": -6.8, "upper_mark_eV": -0.6}, "Pt 5d": {"electrons_per_atom": 9.0, "centre_eV": -3.98, "lower_mark_eV": -5.9, "upper_mark_eV": -2.2}, "Zn 3d": {"electrons_per_atom": 9.9, "centre_eV": -7.79, "lower_mark_eV": -8.0, "upper_mark_eV": -7.0}}, "states_at_the_fermi_level_per_eV_per_atom": 0.3, "mean_states_per_eV_per_atom_in_ranges_from_the_fermi_level": {"−1.5 to 0 eV": 0.35, "−0.3 to 0 eV": 0.3, "0 to 0.3 eV": 0.31, "0 to 1.5 eV": 0.42}, "shares_at_the_fermi_level_percent": {"Hf 5d": 42, "Pt 5d": 26, "Zn 3d": 1, "the rest": 32}, "states_at_the_fermi_level_per_eV_per_atom_of_its_element": {"Hf 5d": 0.51, "Pt 5d": 0.16, "Zn 3d": 0.009}}, "ground_state": {"method": "r²SCAN", "program": "our DFT code", "energy_above_hull_meV_per_atom": 0, "magnetic_order": "none"}, "notes_on_the_results": {"notes": ["Within 1.5 eV of the Fermi level the density of states, per eV and atom and averaged over about 0.1 eV, is highest (0.63) at +1.00 eV. Within 1.5 eV of the Fermi level it is lowest (0.29) at −0.10 eV."]}, "run_times": {"this_property": ["Our DFT code, r²SCAN single point with density of states (8 atoms, 384 k-points, 2,352-point k-mesh for the density of states): 31 s on 16 vCPUs (AMD EPYC)."]}}